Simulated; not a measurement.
{"formula": "GdAlO3", "space_group": "Pnma", "property": "the elastic constants, and the bulk, shear and Young's moduli", "method": {"name": "small strains, starting from the crystal as relaxed in RPBE", "program": "our DFT code", "run_in": "RPBE", "as_run": ["Our DFT code strained the relaxed crystal, in RPBE."], "in_general": "The cell is strained slightly along each independent direction, its atoms are relaxed, and the elastic constants are read from the stresses, in the ground state's own method and magnetic order. The moduli are Hill's means for a dense polycrystal at 0 K. They say how a perfect crystal gives at first, and nothing of when it yields or breaks. Our DFT code, VASP or ABINIT gives the forces and stresses, and our own scripts fit the constants to them. Outside our DFT code they also relax the atoms, and they correct VASP's stress for its cutoff."}, "notes": ["Our DFT code strained the relaxed crystal, in RPBE."], "values": {"bulk_modulus_in_GPa": 171, "shear_modulus_in_GPa": 102, "Young's_modulus_in_GPa": 255}, "structure": {"cell": {"a": 5.426, "b": 7.575, "c": 5.321}, "sites": [["Gd", "4c", 0.0458, 0.25, 0.4892], ["Al", "4a", 0, 0, 0], ["O", "4c", 0.4805, 0.25, 0.5798], ["O", "8d", 0.2108, 0.5424, 0.7115]], "relaxed_in": "RPBE", "starting_structure": "a measured one from the Crystallography Open Database"}, "notes_on_the_results": {"notes": ["Elastic constants in GPa (atoms relaxed under strains of about 1%, x along a and y in the plane of a and b): C₁₁ = 260, C₁₂ = 113, C₁₃ = 99.6, C₂₂ = 282, C₂₃ = 125, C₃₃ = 334, C₄₄ = 123, C₅₅ = 82.6, C₆₆ = 139.", "A polycrystal, by Hill's mean: bulk modulus 171 GPa, shear modulus 102 GPa, Young's modulus 255 GPa, Poisson's ratio 0.25."]}, "run_times": {"this_calculation": ["Our DFT code, RPBE relaxation in a fixed cell for the elastic constants, 7 runs (20 atoms, 96 k-points, spin-polarised): from 22 s (2 steps) to 90 s (5 steps) on 16 vCPUs, summing to 6.5 min."]}}